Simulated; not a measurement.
{"formula": "Zr2Co", "space_group": "I4/mcm", "property": "relaxed structure and ground state", "method": {"name": "rVV10", "program": "VASP 6.6.1", "in_general": "The crystal is relaxed with density functional theory in VASP, a plane-wave PAW code, using rVV10, a nonlocal van der Waals functional, with spin. DFT starts from a learned potential's guess (PET-MAD or PET-OMat) where that lies near the starting structure, and from the starting structure too where the guess goes far. A few collinear magnetic orders are tried wherever a moment survives, and the relaxation keeps the starting symmetry unless such an order lowers it. All this is at 0 K, for perfectly ordered crystals, without zero-point energy, spin–orbit coupling or a Hubbard U. VASP gives the energies, forces and stresses, and our own optimiser moves the atoms and the cell, with the stress corrected for the finite cutoff."}, "values": {"volume_Å3_per_atom": 18.71, "density_g_per_cm3": 7.14, "formation_energy_eV_per_atom": -0.266, "band_gap_eV": 0.0, "magnetic_order": "none"}, "structure": {"cell": {"a": 6.366, "c": 5.541}, "sites": [["Zr", "8h", 0.1711, 0.6711, 0], ["Co", "4a", 0, 0, 0.25]], "relaxed_in": "rVV10", "starting_structure": "a measured one from the Crystallography Open Database", "before_relaxation": {"space_group": "I4/mcm", "cell": {"a": 6.364, "c": 5.518}, "sites": [["Zr", "8h", 0.1704, 0.6704, 0], ["Co", "4a", 0, 0, 0.25]]}}, "measured": ["Measured at an unlisted temperature: a = 6.364 Å and c = 5.518 Å (Havinga et al., Journal of the Less-Common Metals 27, 169, 1972; COD 1524514). The relaxed volume is 0.5% larger. In the measured cell, the relaxed fractional coordinates put every atom within 0.01 Å of its measured place."], "notes_on_the_results": {"notes": ["Relaxed Zr₂Co: space group I4/mcm, 6 atoms in the primitive cell, 18.71 Å³ per atom, 7.14 g/cm³", "Neighbours: Zr has 4 Co at 2.74 Å and 11 Zr at 3.08 to 3.52 Å. Co has 8 Zr at 2.74 Å and 2 Co at 2.77 Å.", "Formation energy: −0.266 eV per atom, from hcp Zr (space group P6_3/mmc) and ferromagnetic hcp Co (space group P6_3/mmc).", "Magnetism: no moments. No lower state came from starting with parallel or opposed spins.", "Band gap (rVV10): none, so it is a metal. The density of states at the Fermi level, averaged over about 0.1 eV, is 1.39 per eV per atom."]}, "run_times": {"this_calculation": ["VASP, rVV10 single point, 11 runs: from 36 s (6 atoms, 45 k-points, spin-polarised, light settings) to 5.9 min (12 atoms, 108 k-points, spin-polarised, light settings) on 16 vCPUs, summing to 22 min.", "The learned potential PET-OMat, finite-difference Hessian to precondition DFT's relaxation (6 atoms): 6 s on 4 vCPUs (AMD EPYC).", "VASP, rVV10 relaxation (6 atoms, 192 k-points, 5 steps): 3.3 min on 16 vCPUs (AMD EPYC).", "VASP, rVV10 single point with band energies (6 atoms, 360 k-points, bands at 106 k-points): 2.5 min on 16 vCPUs (AMD EPYC).", "Together these used 7.5 vCPU-hours."]}}